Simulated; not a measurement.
{"formula": "FePt", "space_group": "Pmma", "property": "band gap", "method": {"name": "HSE06, without phonons or spin–orbit coupling", "program": "dft", "known_error": "In our tests HSE06 closed several narrow gaps, of up to 0.3 eV, and an optical one of 0.75 eV. A zero can also be false where the real crystal has a lower symmetry."}, "notes": ["The remaining notes are on the crystal's structure and ground state.", "r²SCAN puts the magnetic metals Cr, Fe and Co too low in energy beside many of their compounds, so one that has been made can seem unstable, most of all where that element is among its competing phases.", "r²SCAN can give a metal moments that are too large, or that the real one lacks, and can choose the wrong order."], "caution": "The crystal's structure or ground state is in some doubt; see the notes after the results.", "values": {"band_gap_eV": 0.0}, "measured": ["Measured on PtFe (P4/mmm): band gap 0 eV (metallic, no gap)."], "structure": {"cell": {"a": 4.456, "b": 2.716, "c": 4.627}, "sites": [["Fe", "2e", 0.25, 0, 0.1864], ["Pt", "2f", 0.25, 0.5, 0.6902]], "relaxed_in": "r²SCAN", "starting_structure": "a calculated one from the Alexandria database"}, "ground_state": {"method": "r²SCAN", "program": "dft", "energy_above_hull_meV_per_atom": 40, "band_gap_eV": 0.0, "band_gap_with_spin_orbit_eV": 0.0, "magnetic_order": "ferromagnetic"}, "notes_on_the_results": {"notes": ["Neither spin has a gap at the Fermi level in HSE06.", "The remaining notes are on the crystal's structure and ground state.", "The crystal lies 40 meV per atom above another structure of this formula, a measured one (COD 1540807) in space group P4/mmm."]}, "run_times": {"this_property": ["HSE06 single point with band energies (4 atoms, 250 k-points, bands at 16 k-points, spin-polarised): 5.5 min on 16 vCPUs (AMD EPYC).", "HSE06 single point (4 atoms, 250 k-points, spin-polarised): 2.2 min on 16 vCPUs (AMD EPYC).", "Together these used 2.1 vCPU-hours."]}}